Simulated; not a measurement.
{"formula": "La7Co4InGe12", "space_group": "P4/m", "property": "Bader charges", "method": {"name": "r²SCAN, with Bader's analysis of the density", "program": "our DFT code", "known_error": "In our tests on over 100 crystals, our DFT code's and VASP's mean charges of an element differed by 0.01 e in the median, and by about 0.3 e at most, in perchlorates, where our DFT code's match a calculation with all the electrons."}, "notes": ["Sites are numbered by element in the order of the structure's list, and are given only where an element's atoms differ by 0.05 e or more.", "A Bader charge is not an oxidation state: in a salt it's usually smaller, and in an alloy it also counts how the atoms share the space.", "Our own script averages the atoms' charges, and gives any maximum of the density on a bond between two like atoms of a non-metal or metalloid to those atoms.", "Electrons between the atoms, as in an electride, count as an atom's unless the density has a maximum there.", "The remaining notes are on the crystal's structure and ground state.", "r²SCAN puts the magnetic metals Cr, Fe and Co too low in energy beside many of their compounds, so one that has been made can seem unstable, most of all where that element is among its competing phases."], "caution": "The crystal's structure or ground state is in some doubt; see the notes after the results.", "values": {"mean_charges_e": {"La": 1.41, "Co": -0.33, "In": -0.47, "Ge": -0.67}, "charges_of_unlike_sites_e": {"La1": 1.47, "La2": 1.45, "La3": 1.38, "Ge1": -0.52, "Ge2": -1.08, "Ge3": -0.42}, "mean_basin_volumes_Å3": {"La": 21.8, "Co": 14.5, "In": 29.2, "Ge": 22.0}}, "structure": {"cell": {"a": 10.723, "c": 4.383}, "sites": [["La", "1a", 0, 0, 0], ["La", "2f", 0, 0.5, 0.5], ["La", "4k", 0.3184, 0.3216, 0.5], ["Co", "4j", 0.1154, 0.7252, 0], ["In", "1c", 0.5, 0.5, 0], ["Ge", "4j", 0.1092, 0.2848, 0], ["Ge", "4j", 0.209, 0.5159, 0], ["Ge", "4k", 0.0529, 0.7974, 0.5]], "relaxed_in": "r²SCAN", "starting_structure": "a guess, made by putting other elements into another crystal's structure, and relaxing or resizing it with learned potentials"}, "ground_state": {"method": "r²SCAN", "program": "our DFT code", "energy_above_hull_meV_per_atom": 78, "magnetic_order": "antiferromagnetic"}, "notes_on_the_results": {"notes": ["The remaining notes are on the crystal's structure and ground state.", "DFT often gives a metal weak moments that the real one lacks, so this one's may not be real."]}, "run_times": {"this_property": ["Our DFT code, r²SCAN single point with Bader charges (48 atoms, 96 k-points, spin-polarised): 6.1 min on 16 vCPUs (Intel Xeon)."]}}